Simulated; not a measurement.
{"formula": "K2NaAlP2", "space_group": "Ibam", "property": "orbital make-up of the electronic states", "method": {"name": "r²SCAN+rVV10, with Löwdin's projections of the states", "program": "our DFT code", "known_error": "In our tests on 61 crystals, our DFT code and VASP agreed within 0.05 eV on a centre and 1 point on a share nine times in ten, but another choice of orbitals often changes a share by 10 to 60% of itself, and typically moves a centre by 0.1 eV, or by 0.3 for an early metal's d and 0.7 for a metal's p."}, "notes": ["Our DFT code projects the states on free atoms' orbitals, made orthogonal by Löwdin's method, and our own script averages over energy, so counts and shares are approximate.", "A shell's centre is the mean energy of the middle 80% of its filled states, over all its element's atoms, and its marks are the means around their 10% and 90% points. Its count includes its share of the bonds, so a formally empty shell has one too.", "Energies are from the valence-band top, and states are counted down to −17 eV. A shell may have gaps between its marks, so its centre is a mean and needn't be a level. Weight in a distant band can pull a mark far out, and the centre too.", "The shares of the highest filled and the lowest empty state are means over any states that are degenerate with them. Those within 0.3 eV can differ, since a flatter band nearby can outweigh that state.", "The remaining notes are on the crystal's structure and ground state.", "The gap in r²SCAN+rVV10 is typically 20 to 30% too narrow, by our tests."], "caution": "Some of these results are doubtful; see the notes after them.", "values": {"filled_shells": {"K 3p": {"electrons_per_atom": 6.0, "centre_eV": -14.53, "lower_mark_eV": -14.7, "upper_mark_eV": -14.4}, "Al 3p": {"electrons_per_atom": 1.9, "centre_eV": null, "lower_mark_eV": null, "upper_mark_eV": -1.3}, "P 3p": {"electrons_per_atom": 4.5, "centre_eV": -1.49, "lower_mark_eV": -3.7, "upper_mark_eV": -0.3}}, "shares_within_0.3_eV_of_the_valence_band_top_percent": {"P 3p": 94, "the rest": 5}, "shares_within_0.3_eV_of_the_conduction_band_bottom_percent": {"Al 3p": 10, "P 3p": 6, "the rest": 83}, "shares_of_the_highest_filled_state_percent": {"P 3p": 95, "the rest": 5}, "shares_of_the_lowest_empty_state_percent": {"Al 3p": 12, "P 3p": 4, "the rest": 84}}, "structure": {"cell": {"a": 6.558, "b": 14.485, "c": 6.253}, "sites": [["K", "8j", 0.2361, 0.1764, 0], ["Na", "4a", 0, 0, 0.25], ["Al", "4b", 0.5, 0, 0.25], ["P", "8j", 0.1989, 0.4079, 0]], "relaxed_in": "r²SCAN+rVV10", "starting_structure": "a calculated one from the Materials Project"}, "ground_state": {"method": "r²SCAN+rVV10", "program": "our DFT code", "energy_above_hull_meV_per_atom": 0, "magnetic_order": "none"}, "notes_on_the_results": {"notes": ["Part of Al 3p lies far down, among the s bands, which pull its lower mark down to −9.6 eV, and can pull its centre too, which comes out at −4.65 eV, so neither is given as a value.", "The highest energy at which K 3p holds most of the states is −14.40 eV, and the next band begins 3.75 eV above that.", "The rest of the states lies in shells that aren't named, such as most elements' outer s, or in no orbital, as between the atoms. At the conduction-band bottom it is so large that the named shells are a poor description. Most metals' empty p shells aren't projected on, so their neighbours' counts and shares take in part of that weight."]}, "run_times": {"this_property": ["Our DFT code, r²SCAN+rVV10 single point with density of states (12 atoms, 5×5×5 k-mesh, 10×10×10 k-mesh for the density of states): 24 s on 16 vCPUs (AMD EPYC)."]}}